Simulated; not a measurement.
{"formula": "Cr3RuRh4", "space_group": "I4/mmm", "property": "plasma frequency and Fermi velocity", "method": {"name": "r²SCAN", "program": "The DFT code and BoltzTraP2 26.3.1", "known_error": "In our tests on 28 metals, its plasma frequencies missed the measured ones by 13% in the median and were mostly too high, most of all in the magnets Fe and FeSn, at 1.7 and 2.6 times the measured."}, "notes": ["BoltzTraP2 interpolated the bands from 1586 irreducible k-points. The sums over the Fermi surface are at 300 K, without spin–orbit coupling. The plasma frequency is Drude's, unscreened. All electrons are taken to have one mean free path λ, which isn't calculated. Correlations that make electrons heavier are left out.", "These are the figures of the magnetic order that is given, and can change much with that order.", "The remaining notes are on the crystal's structure and ground state.", "r²SCAN puts the magnetic metals Cr, Fe and Co too low in energy beside many of their compounds, so one that has been made can seem unstable, most of all where that element is among its competing phases.", "r²SCAN can give a metal moments that are too large, or that the real one lacks, and can choose the wrong order.", "r²SCAN's large moments on Cr made several metals' volumes over 5% too large in our tests."], "caution": "The crystal's structure or ground state is in some doubt; see the notes after the results.", "structure": {"cell": {"a": 3.805, "c": 15.028}, "sites": [["Cr", "2a", 0, 0, 0], ["Cr", "4e", 0, 0, 0.2494], ["Ru", "2b", 0, 0, 0.5], ["Rh", "8g", 0, 0.5, 0.1246]], "relaxed_in": "r²SCAN", "starting_structure": "a calculated one from the Alexandria database"}, "values": {"plasma_frequency_eV": 4.61, "rms_fermi_velocity_1e5_m_per_s": 3.82, "resistivity_times_mean_free_path_1e-16_ohm_m2": 9.58, "lowest_plasma_frequency_eV": 3.57, "highest_plasma_frequency_eV": 5.04, "resistivity_times_mean_free_path_along_best_axis_1e-16_ohm_m2": 7.88, "resistivity_times_mean_free_path_along_worst_axis_1e-16_ohm_m2": 16.8}, "ground_state": {"method": "r²SCAN", "program": "dft", "energy_above_hull_meV_per_atom": 14, "magnetic_order": "antiferromagnetic"}, "notes_on_the_results": {"notes": ["The plasma frequency is 5.04 eV in the ab plane and 3.57 along c, with a root mean square of 4.61. On their own k-mesh, these sums have 0.76 states per eV and atom at the Fermi level.", "The resistivity times λ is 7.88 × 10⁻¹⁶ Ω m² in the ab plane and 16.8 along c, with a harmonic mean of 9.58.", "The remaining notes are on the crystal's structure and ground state.", "The ground state leaves out spin–orbit coupling, which is strong on Ru, and can change or remove the moments, and with them the order and any gap."]}, "run_times": {"this_property": ["r²SCAN single point with band energies, 14 runs (16 atoms, 392 k-points, spin-polarised): from 17 s (bands at 45 k-points) to 2.7 min (bands at 320 k-points) on 16 vCPUs, summing to 15 min.", "BoltzTraP2, band interpolation and Boltzmann transport, 5 runs (16 atoms, 38 bands): from 5 s (45 irreducible k-points) to 32 s (1,586 irreducible k-points) on 4 vCPUs (Intel Xeon), summing to 62 s.", "Together these used 4.0 vCPU-hours."]}}